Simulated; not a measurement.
{"formula": "C14H16CdCl4N2", "space_group": "P2_1/c", "property": "spin–orbit splittings at the band edges", "method": {"name": "r²SCAN with spin–orbit coupling", "program": "dft", "known_error": "In our tests on 11 semiconductors with no atom heavier than tellurium, r²SCAN's split-off energies were typically 5% under the measured ones (in Carrier and Wei, arXiv:cond-mat/0403409), while its gaps are usually too narrow, and its spin splittings have had only one test against measurement (Sakano et al., arXiv:1205.3005)."}, "notes": ["The bands, and so the gap, were made self-consistent with spin–orbit coupling, with no atom moved.", "The crystal has an inversion, which with time reversal keeps every level twofold, so no band's spins are split.", "Coordinates of k are in the reciprocal axes of the conventional cell.", "The remaining notes are on the crystal's structure and ground state.", "The gap in r²SCAN+rVV10 is typically 20 to 30% too narrow, by our tests."], "structure": {"cell": {"a": 17.104, "b": 7.272, "c": 7.138, "beta": 98.02}, "sites": [["N", "4e", 0.1496, 0.0313, 0.596], ["H", "4e", 0.1108, 0.5546, 0.0127], ["H", "4e", 0.1339, 0.167, 0.5618], ["H", "4e", 0.1418, 0.0168, 0.7376], ["H", "4e", 0.2049, 0.7066, 0.862], ["H", "4e", 0.273, 0.212, 0.7747], ["H", "4e", 0.3439, 0.7385, 0.8069], ["H", "4e", 0.4111, 0.1829, 0.7218], ["H", "4e", 0.4754, 0.6584, 0.8627], ["Cd", "2a", 0, 0, 0], ["C", "4e", 0.2317, 0.004, 0.5703], ["C", "4e", 0.2507, 0.6236, 0.9403], ["C", "4e", 0.2892, 0.1135, 0.673], ["C", "4e", 0.3288, 0.64, 0.9101], ["C", "4e", 0.3669, 0.0964, 0.6416], ["C", "4e", 0.3882, 0.5295, 0.0078], ["C", "4e", 0.4684, 0.5503, 0.9644], ["Cl", "4e", 0.0207, 0.693, 0.8158], ["Cl", "4e", 0.1506, 0.0459, 0.0345]], "relaxed_in": "r²SCAN+rVV10", "starting_structure": "a measured one from the Crystallography Open Database"}, "values": {"r²SCAN_gap_without_the_coupling_eV": 2.78, "r²SCAN_gap_with_the_coupling_eV": 2.77, "valence_top_at": "zone-boundary point k = (0, 0.5, 0.5)", "conduction_bottom_at": "zone-boundary point k = (0.5, 0, 0)", "valence_spin_splitting_meV": 0, "valence_spin_splitting_coefficient_α_eV_Å": 0, "conduction_spin_splitting_meV": 0, "conduction_spin_splitting_coefficient_α_eV_Å": 0}, "ground_state": {"method": "r²SCAN+rVV10", "program": "dft", "energy_above_hull_meV_per_atom": 145, "magnetic_order": "none"}, "notes_on_the_results": {"notes": ["Without the coupling, neither edge is a threefold level that lies clear of the other bands, so no split-off energy is given."]}, "run_times": {"this_property": ["r²SCAN single point, 2 runs (74 atoms): 11 s (12 k-points) and 23 s (48 k-points) on 16 vCPUs (AMD EPYC).", "r²SCAN single point with band energies, 2 runs (74 atoms, 12 k-points): 21 s (bands at 27 k-points) and 23 s (bands at 41 k-points) on 16 vCPUs (AMD EPYC).", "r²SCAN+SOC single point with band energies (74 atoms, 12 k-points, with a search for the band edges over many further k-points): 31 s on 16 vCPUs (AMD EPYC).", "Together these used 29 vCPU-minutes."]}}